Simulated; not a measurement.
{"formula": "La3Cr4AmO12", "space_group": "Pm", "property": "magnetic ordering temperature, exchange couplings and magnons", "method": {"name": "r²SCAN linear response, with a classical Monte Carlo", "program": "The DFT code and UppASD 6.0.2", "known_error": "On insulators it came within a fifth of the measured ordering temperature for 10 of 16 in our first test, but within a quarter for only 3 of 11 in a second, where it gave 0.5 to 5 times the measured one."}, "notes": ["These values belong to the calculated collinear order, which may well not be the real one, and another order would have others.", "The spins are turned slightly, with all the electrons free to relax, and the energy is mapped on E = −Σ J e·e over pairs of unit vectors, so a positive J favours parallel spins.", "The response is on a k-mesh of 108 points, with 212 empty bands and a smearing of 0.05 eV.", "The response leaves out the U with which the crystal was relaxed.", "The Curie–Weiss temperature is much rougher than an ordering temperature, and can have the wrong sign where couplings compete.", "For Cr, Mn, Fe and Ni, r²SCAN's couplings are about 1.1 to 1.7 times too strong (judging by Alaei et al., arXiv:2504.15764). Classical spins order too low, which partly hides that in the temperature.", "An element's sites are numbered as they come in the structure.", "The remaining notes are on the crystal's structure and ground state.", "Nearly all the compounds of Am from which the hull is built are copies of like elements' compounds, so a missing competing phase is likelier than usual.", "A partly filled 5f shell has several states in r²SCAN, and a calculation can end in one that is up to 0.1 eV per atom above the lowest, with another gap and another ranking of the magnetic orders. In our tests against measurement, r²SCAN bound trivalent americium too weakly, by about 0.8 eV for each Am atom, and tetravalent by 0.4. So it can make americium divalent where it really isn't.", "The ground state's moments on americium are the spins alone, without the orbital moments that spin–orbit coupling brings. In trivalent americium, the usual kind, the orbital moment cancels the spin, so americium may really have no moment.", "r²SCAN puts the filled 5f levels of americium too high and the empty ones too low, so the real gap may be much wider than r²SCAN's, as it was by 1.5 to 2 eV in our tests of three dioxides.", "With spin–orbit coupling a gap in r²SCAN+U is usually too narrow, so it needn't be nearer the real one than the gap without.", "r²SCAN+U can choose the wrong magnetic order, or give one to a crystal that really has none."], "caution": "The crystal's structure or ground state is in some doubt; see the notes after the results.", "values": {"curie_temperature_K": null}, "structure": {"cell": {"a": 5.484, "b": 7.778, "c": 5.494, "beta": 90.24}, "sites": [["La", "1a", 0, 0, 0], ["La", "1a", 0.4898, 0, 0.4985], ["La", "1b", 0.4991, 0.5, 0.5579], ["Cr", "2c", 0.4947, 0.2515, 0.0287], ["Cr", "2c", 0.995, 0.2514, 0.53], ["Am", "1b", 0.9909, 0.5, 0.0631], ["O", "1a", 0.5601, 0, 0.0399], ["O", "1a", 0.9287, 0, 0.54], ["O", "1b", 0.0598, 0.5, 0.5148], ["O", "1b", 0.4186, 0.5, 0.0161], ["O", "2c", 0.2074, 0.2188, 0.2419], ["O", "2c", 0.2826, 0.2142, 0.7417], ["O", "2c", 0.7094, 0.2861, 0.3145], ["O", "2c", 0.7852, 0.2888, 0.8201]], "relaxed_in": "r²SCAN+U (U = 1 eV on Cr)", "starting_structure": "a guess, made by putting other elements into another crystal's structure, with its cell estimated from like compounds, by learned potentials and a fit to DFT's volumes"}, "ground_state": {"method": "r²SCAN+U", "program": "dft", "energy_above_hull_meV_per_atom": 4, "magnetic_order": "ferrimagnetic", "kind_of_order_is_decided_in_this_method": false}, "notes_on_the_results": {"notes": ["Because of the f moments of Am, none of the figures below is given as a value.", "In this calculation it is an insulator. Its spins are Cr1 2.92, Cr2 2.91 and Am 5.99 μB, with what they induce around them. Spin–orbit coupling is left out, and the functional describes the f moments of Am badly, so what follows may be far from the truth.", "The chief couplings in meV, each with the first atom's number of such neighbours and how their spins lie: Cr2–Am −7.8 (1 at 3.21 Å, half opposed), +1.1 (1 at 3.51 Å, half opposed); Cr1–Am −1.5 (1 at 3.34 Å, half opposed), −3.7 (1 at 3.38 Å, half opposed); Cr1–Cr1 −10.7 (1 at 3.87 Å, opposed), −14.1 (1 at 3.91 Å, opposed); Cr2–Cr2 −13.7 (1 at 3.87 Å, opposed), −13.3 (1 at 3.91 Å, opposed); Cr1–Cr2 −14.5 to −10.2 (4 at 3.88 Å, opposed).", "All of one atom's couplings add up to: Cr1 +72.9, Cr2 +75.4, Am +5.44 meV. In such a sum each counts as positive where it favours this order. The model fades them out between 7 and 14 Å, and each sum is of the faded ones, though the chief couplings are given whole. In the model, parallel spins lie 65 meV per spin above this order, with the structure held.", "Cooled in UppASD, the model ends in a spiral or canted state, 0.11 meV per spin below this order. That gain is 0.4% of the cooled state's energy. In that state the Cr2–Am pairs at 3.21 Å that are parallel in this order have a mean cosine of −0.07, and the Cr2–Am pairs at 3.21 Å that are opposed in this order have a mean cosine of −0.07.", "In a classical Monte Carlo (UppASD) the cooled state orders at 201 K, against 286 K in mean field. That state isn't the collinear order that was calculated. The Curie–Weiss temperature is −182 K for these classical spins. In a ferrimagnet the Curie–Weiss temperature describes only the susceptibility far above the transition, and says little about the transition itself.", "With the same couplings, quantum spins that all had one S would have mean-field and Curie–Weiss temperatures (S + 1)/S times as large as these classical ones. But the model's moments differ in size, and if the real spins do too, no such factor holds.", "The remaining notes are on the crystal's structure and ground state.", "The magnetic order is undecided, since most of the net moment is that of Am spins, alone or in chains or layers, on which the other spins' couplings largely cancel, and no order was obtained that differs only in that these alternate."]}, "run_times": {"this_property": ["r²SCAN single point (20 atoms, 64 k-points, spin-polarised, light settings): 55 s on 16 vCPUs (Intel Xeon).", "r²SCAN single point with exchange couplings (20 atoms, 108 k-points, spin-polarised): 32 min on 16 vCPUs (Intel Xeon).", "UppASD, classical Heisenberg Monte Carlo temperature scan with the model's ground state and spin waves (5 spins and 604 couplings per cell, supercells of some thousands of spins): 28 s on 16 vCPUs (Intel Xeon).", "Together these used 9.0 vCPU-hours."]}}